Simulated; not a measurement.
{"formula": "Mn2Fe3", "space_group": "C2/c", "property": "magnetic ground state among collinear orders", "method": {"name": "r²SCAN", "program": "dft", "known_error": "On metals of V to Ni other than oxides and halides in our tests, it told rightly whether a magnet has a net moment or is an antiferromagnet in 82 of 96, made strong magnets' net moments 14% too large on average, and gave moments to 13 of 22 that have no magnetic order. Its competing phases and elements may have used any of our builds. Put on one zero, their energies agreed within 0.13 meV per atom in nine of ten, but about one magnetic run in fifty ended in another state."}, "notes": ["The moments are spins alone, and a site's is that within a sphere whose radius is about 0.4 of its atom's shortest bond.", "A label such as Fe1 counts that element's sites, in the structure's order.", "Moments that are too large can reverse the polarisation's sign, as they do in iron.", "r²SCAN puts the magnetic metals Cr, Fe and Co too low in energy beside many of their compounds, so one that has been made can seem unstable, most of all where that element is among its competing phases.", "In our tests r²SCAN made most magnetic metals' net moments too large, a few by over half. A weak moment can be several times too large, and even a large one may not be real.", "r²SCAN's large moments on Mn made several metals' volumes over 5% too large in our tests."], "caution": "Some of these results are doubtful; see the notes after them.", "values": {"magnetic_order": "ferromagnetic", "kind_of_order_is_decided_in_this_method": true, "net_moment_μB_per_formula_unit": 15.87, "magnetisation_T": 2.78, "site_moments_μB": {"Mn": 3.61, "Fe1": 2.95, "Fe2": 2.98}, "spin_polarisation_at_fermi_level_percent": -47, "list_of_orders": [{"order": "parallel spins", "energy_meV_per_magnetic_atom": 0}, {"order": "spins opposed in none of the Fe1–Fe2 pairs at 2.50 Å, none at 2.52 Å, all of the Fe2–Mn pairs at 2.56 Å and none of the Fe1–Mn pairs at 2.66 Å", "energy_meV_per_magnetic_atom": 56}, {"order": "spins opposed in none of the Fe1–Fe2 pairs at 2.50 Å, half at 2.52 Å, none of the Fe2–Mn pairs at 2.56 Å and none of the Fe1–Mn pairs at 2.66 Å", "energy_meV_per_magnetic_atom": 83}, {"order": "Fe opposed to Mn (spins opposed in none of the Fe1–Fe2 pairs at 2.50 Å, none at 2.52 Å, all of the Fe2–Mn pairs at 2.56 Å and all of the Fe1–Mn pairs at 2.66 Å)", "energy_meV_per_magnetic_atom": 121}, {"order": "spins opposed in all of the Fe1–Fe2 pairs at 2.50 Å, none at 2.52 Å, all of the Fe2–Mn pairs at 2.56 Å and none of the Fe1–Mn pairs at 2.66 Å", "energy_meV_per_magnetic_atom": 136}]}, "structure": {"cell": {"a": 9.131, "b": 4.805, "c": 6.607, "beta": 113.64}, "sites": [["Mn", "8f", 0.1019, 0.1466, 0.4534], ["Fe", "4e", 0, 0.6301, 0.25], ["Fe", "8f", 0.1953, 0.3584, 0.1444]], "relaxed_in": "r²SCAN", "starting_structure": "a calculated one from the Alexandria database"}, "ground_state": {"method": "r²SCAN", "program": "dft", "energy_above_hull_meV_per_atom": 175}, "notes_on_the_results": {"notes": ["By their coarse meshes of k-points, the list's energies can be several meV off.", "The polarisation is averaged over about 0.1 eV, and is negative since it favours the minority spin.", "Another structure of this formula, one built by analogy with a form of Fe₃Ni₂, in space group P4/mmm, lies 48 meV per atom below the crystal.", "This is the lowest state found from 25 collinear starts. The list's distances and energies, per Mn or Fe atom, are from rougher runs with fewer k-points, on the structure relaxed from parallel spins. With the two compared states relaxed and with the full k-points, the best other state lies 44 meV per Mn or Fe atom higher. The list leaves out further states, from +109 up."]}}